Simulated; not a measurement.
{"formula": "CoNbO4", "space_group": "C2/m", "property": "point defect", "of": {"defect": "C on O's site", "site": ["O", "4i", 0.2635, 0, 0.6384]}, "method": {"name": "r²SCAN supercell at one k-point, searched from several starting structures in PBEsol, corrected for its size, and set against HSE06's band edges", "program": "VASP 6.6.1, with our DFT code for the band edges and the permittivity, and pydefect 0.10.1 for the correction", "known_error": "Twenty-four acceptors' levels were 0.26 eV from measured ones on average, and mostly too deep; formation energies were 0.5 eV off for Schottky and Frenkel pairs, nearly all in halides, and a like calculation of neutral oxygen vacancies was 0.8 eV off."}, "notes": ["Only the nearest neighbours are listed, so longer bonds may be left out. The host's Co may turn high-spin beside a defect, which wasn't sought, so lower states may have been missed. HSE06 may make the gap of a non-magnetic compound of Co far too wide, as it does pyrite's by over 1 eV, so levels may lie nearer one edge or both than is given. The edges' error also passes into the formation energies of charged states, and of those with a shallow or localised carrier.", "The remaining notes are on the crystal's structure and ground state.", "The gap in r²SCAN is typically 20 to 30% too narrow, by our tests."], "caution": "Some of these results are doubtful; see the notes after them.", "values": {"host_band_gap_eV": 3.37, "stable_charges": [0], "further_charges_may_be_stable": true, "transition_levels": [], "formation_energy_with_fermi_level_at_valence_band_top_eV": {"0": 7.12}, "formation_energy_with_fermi_level_in_mid_gap_eV": 7.12, "growth_for_these_energies": {"chemical_potentials_from_elements_at_0_K_eV": {"C": -2.53, "O": -0.78}, "in_equilibrium_with": ["the phases into which the crystal would decompose, in its place", "solid Co₂O₃ (structure by analogy)", "solid CO₂ from the Materials Project", "solid Co₃O₄ from the Materials Project"]}}, "structure": {"cell": {"a": 12.076, "b": 3.794, "c": 6.447, "beta": 107.84}, "sites": [["Co", "4i", 0.2047, 0, 0.3278], ["Nb", "4i", 0.1048, 0, 0.7371], ["O", "4i", 0.0571, 0, 0.3623], ["O", "4i", 0.1438, 0, 0.0272], ["O", "4i", 0.2635, 0, 0.6384], ["O", "4i", 0.3582, 0, 0.3021]], "relaxed_in": "r²SCAN", "starting_structure": "a measured one from the Crystallography Open Database"}, "ground_state": {"method": "r²SCAN", "program": "our DFT code", "energy_above_hull_meV_per_atom": 38, "magnetic_order": "none"}, "notes_on_the_results": {"notes": ["Charges from 0 to −2 were calculated, in a supercell of 96 atoms whose images lie 10.0 Å apart. There, at one mean-value k-point, away from Γ, VASP relaxed ten defect structures with PBEsol, and then, with r²SCAN, the best at each charge that the defect held. A relaxation stops, often at its first step in the second functional, once it is predicted to gain under 4 meV more in the first or 8 meV in the second, and that gain is counted. One that runs out of steps may have up to 50 meV left. The size correction (after Kumagai and Oba) uses a static permittivity of 8.9 to 18.2 by axis. Of three sites it is on the one that is lowest at a charge of −2, by 2.15 and 2.40 eV in PBEsol. Its other charges were started only there, and on another site its levels may differ. Of the four sites that O has, only three were calculated.", "Aligned by the mean electrostatic potential, HSE06's valence-band top lies 1.46 eV below r²SCAN's, and its conduction-band bottom 0.80 eV above r²SCAN's, whose gap is 1.11 eV with the supercell's settings. Unless it is said below, a deep level stays put while those edges move, so its depth changes by that edge's shift.", "The defect is neutral at every Fermi level, with no level in the gap.", "At a charge of 0, it has 3 Co at 1.79 Å, where O had 3 Co at 1.91 to 1.93 Å and 1 Nb at 2.20 Å (of which 1 Nb is now 2.61 Å away), and lies 0.3 Å off the site.", "By these energies the crystal can't form from O₂ at 1000 K and 1 bar (−1.10 eV for O), so, of the growths that its competing phases allow, the one that needs the least of that gas is taken, whether or not it is the best. These energies put the crystal 38 meV per atom above its competing phases of other formulas, so it is taken as level with them, which narrows the chemical potentials' range or fixes them.", "No run was made at a positive charge, since the search stops where PBEsol shows no level of the defect's own for more holes, so such a state isn't ruled out.", "The remaining notes are on the crystal's structure and ground state.", "Learned potentials relaxed some other structures of this formula and put them higher, and DFT didn't calculate them, so one may still be lower."]}, "run_times": {"this_property": ["Our DFT code, r²SCAN single point (12 atoms, 72 k-points): 6 s on 4 vCPUs (AMD EPYC).", "Our DFT code, HSE06 single point with band energies (12 atoms, 135 k-points, bands at 4 k-points): 2.2 min on 16 vCPUs (AMD EPYC).", "Our DFT code, r²SCAN single point with band energies (12 atoms, 128 k-points, bands at 4 k-points): 12 s on 4 vCPUs (AMD EPYC).", "Our DFT code, r²SCAN DFPT Γ-point phonons, permittivity and Born charges with their ground state (12 atoms, 160 k-points, further k-points of its own for the field's response): 1.7 min on 16 vCPUs (AMD EPYC).", "pydefect, finite-size charge corrections, 7 runs: 2 to 3 s each on 4 vCPUs, summing to 17 s.", "Its runs, timed or not, include those on the perfect crystal, and any on an element, but not those behind its hull of competing phases."]}}